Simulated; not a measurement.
{"property": "capture of carriers at a defect's level", "host": "zinc-blende GaP", "formula": "GaP", "space_group": "F-43m", "defect": "an interstitial H", "symbol": "H_i", "level": "(0/-1)", "method": "Every value is calculated by DFT, and not measured, in our plane-wave PAW DFT code. Each is under its method's name: the screened hybrid HSE06; DD-r²SCAN, which is r²SCAN with a share of 1/ε∞ = 0.107 of unscreened exact exchange; the middle-range hybrid HISS; or plain r²SCAN, whose gap is too narrow. The cell has 216 sites, on r²SCAN's lattice, with one mean-value k-point and smooth cutoffs centred on 480 eV (HSE06 and HISS) and 510 eV (DD-r²SCAN and r²SCAN). Each charge's start came from a search of many sites, shapes and spins in r²SCAN and HSE06, on an earlier build. HSE06 relaxed those starts. To find two states that a downhill path joins, one charge's structure is then given the other charge and relaxed. Each method relaxed both states at those spins, and followed each along the line through the minima, with closed shells kept unpolarised. Lower electronic states were searched for at both minima's structures, and not at the other points. The points take a looser SCF tolerance than the default, which moved a test's energy by under 0.2 meV. Where the carrier leaves its orbital on the defect, the difference of the two curves is extended as a straight line. Levels have Kumagai and Oba's correction (Phys. Rev. B 89, 195205), and count from that method's own band edges. The ions beyond the cell are added, as a second vibration that a point charge displaces, to the relaxation energies, Huang–Rhys factors, light, barriers and cross-sections. Cross-sections follow Alkauskas, Yan and Van de Walle (Phys. Rev. B 90, 075202), on each method's anharmonic curves. All take HSE06's electron–phonon coupling with the bands within 26 meV of the edge, uncorrected for the cell's charge, and a point charge's Sommerfeld factor at HSE06's harmonic mean mass. That analysis is by our own code. There is no spin–orbit coupling, dispersion term, vibrational entropy or narrowing of the gap by vibrations.", "lab_check": {"result": "This kind missed most of the marks that were set before it was compared with measurements. Only its levels passed. The figures are HSE06's, mostly for Si, Ge and GaN, and no gate oxide or silicon nitride was checked.", "levels": "Passed in HSE06 and DD-r²SCAN, and missed in the other two. 55 of 57 were found, and missed by 0.13 eV on average (10% of the gap), and by up to 0.67. DD-r²SCAN's missed by 0.13, HISS's by 0.18 and r²SCAN's by 0.28. Differences within a host missed by 0.14 eV, which is 90% of their mean size, though those over 0.2 eV had the right sign in 93% of pairs. The only three in oxides (Ga₂O₃ and ZnO) were all about 0.4 eV too shallow (34 to 71% of their depth). HSE06's gaps of GaN and AlN are 8% too narrow, and the other hybrids' 5 to 16% too wide. Oxides' gaps may be further off.", "relaxation_energies": "Missed. 20 were too large by 0.17 eV on average (53% of the measured mean), as an offset and not a factor, and the other hybrids' were larger still. In GaN about 0.07 eV of that comes from how the measured ones are defined. Changes within a host were good to 28%, and those over 0.1 eV had the right sign in 96% of pairs. Ten phonon energies were 37% too low, largely as they leave out the ions beyond the cell.", "light": "Missed. All 16 energies were too low, by 0.45 eV on average (17%; DD-r²SCAN's missed by 12% and HISS's by 11%) and by up to 1.3 in ZnO, though changes over 0.2 eV within a host all had the right sign. Ten widths in GaN were within 11% on average, but their order was unreliable.", "cross_sections": "Missed badly. 30 of 44 got a value. The 16 that release under three times their relaxation energy were off by a median factor of 10, and by up to 10⁵. The other 14 were off by a median factor of about 6,000, and by up to 10¹⁰ or more, nearly all too low, as were all 7 at attractive centres.", "barriers": "Missed. The cross-sections' own had a value for only 11, which missed by 0.02 eV on average, or as much as their size. Of the 16 classical barriers on the curves, 8 were under 0.1 eV, and the rest were 0.12 to 2.3 eV. So a high barrier or a small cross-section here doesn't show that the real capture is slow."}, "known_error": "A random sample, of 69 levels of 25 defects, was repeated in HSE06 in a cell about twice as large, at one k-point. In gaps over 2 eV the levels moved by 0.3% of the gap on average, the relaxation energies by 1.5% of their mean and the barriers by 5% of theirs. In narrower gaps those were 1.3%, 7% and 27%, the last mostly in a few cases. Cross-sections typically moved under twofold, but at worst by over 10⁵ (in Ge). By the later, fuller set of those repeats, about one in nine distances between the minima, and one in seven Huang–Rhys factors, moved by 10% or more. Searching 26 crossings in all coordinates changed their barriers by about 20% of their mean, and lowered 5 by over 0.1 eV. In a small cell, VASP's HSE06 repeated 172 sums of the two relaxation energies to 0.3% of their mean in the wider gaps, and to 0.5% in the narrower. In one more it ended in another electronic state, and was 55% higher. A barrier that rests on an extended curve is rough. Searching 61 defects again, with three times the random moves, found a lower state at 7 of their 183 stable charges (4%).", "definitions": "Q is the mass-weighted distance along the straight line from the higher charge's minimum (x = 0) to the lower's (x = 1). A charge's relaxation energy is its energy at the other's structure above its own minimum. Its phonon energy is from the cell's curvature along Q about that minimum, and its Huang–Rhys factor counts the phonons in its relaxation. A barrier on the curves is the least classical energy at which the two states meet, with the carrier at its band's edge. Tunnelling or a crossing off the line can make a real activation energy far lower, and a repulsive centre's field adds to it. Marcus's is (released − λ)²/4λ, for the mean relaxation energy λ, where the two are within twofold. A capture is inverted if it releases more than the final charge's relaxation energy. Light's energies are vertical ones, between the level and that band's edge. They're given where they lie in the gap and both charges keep the carrier on the defect, and don't show that it glows. A width is at half height, for a Gaussian. It takes one vibration along the line for all those in the cell, and so is narrower than they would give wherever soft and stiff ones both take part. A cross-section is for direct capture by many phonons alone, into one final structure, and is the coefficient over √(3kT/m), with the density-of-states mass. It leaves out capture through excited or hydrogen-like states, other vibrations, Auger capture and light, so a real one can be far larger. The carrier is taken to be in its band, though many oxides trap holes by themselves. A host's atom between the sites, with an empty site beside it, has sometimes just swung aside by about 1 Å, with its bonds whole. A small v is a vacancy.", "notes_with_values_in_HSE06_unless_they_name_another_method": ["Some of these results are doubtful; see the notes after them."], "band_gap_eV": {"HSE06": 2.26, "DD-r²SCAN": 2.35, "HISS": 2.54, "r²SCAN": 1.85}, "level_above_valence_band_eV": {"HSE06": 1.62, "DD-r²SCAN": 1.67, "HISS": 1.9, "r²SCAN": 1.33}, "distance_between_the_minima_u½Å": {"HSE06": 2.54, "DD-r²SCAN": 2.44, "HISS": 2.51, "r²SCAN": 2.35}, "longest_move_of_an_atom_Å": {"HSE06": 0.24, "DD-r²SCAN": 0.24, "HISS": 0.25, "r²SCAN": 0.23}, "part_of_each_relaxation_energy_from_ions_beyond_the_cell_eV": 0.02, "states": [{"charge": 0, "net_spin_μB": 1, "structure_in_HSE06": "One H lies between the sites, with 1 P at 1.50 Å.", "relaxation_energy_eV": {"HSE06": 0.27, "DD-r²SCAN": 0.26, "HISS": 0.29, "r²SCAN": 0.24}, "phonon_energy_meV": {"HSE06": 18, "DD-r²SCAN": 18, "HISS": 19, "r²SCAN": 18}, "Huang_Rhys_factor": {"HSE06": 14.0, "DD-r²SCAN": 14.0, "HISS": 15.0, "r²SCAN": 13.0}}, {"charge": -1, "net_spin_μB": 0, "structure_in_HSE06": "One H lies between the sites, with 1 P at 1.56 Å.", "relaxation_energy_eV": {"HSE06": 0.26, "DD-r²SCAN": 0.25, "HISS": 0.28, "r²SCAN": 0.23}, "phonon_energy_meV": {"HSE06": 18, "DD-r²SCAN": 18, "HISS": 19, "r²SCAN": 18}, "Huang_Rhys_factor": {"HSE06": 14.0, "DD-r²SCAN": 13.0, "HISS": 14.0, "r²SCAN": 12.0}}], "electron_capture": {"reaction": "H_i(0) + e⁻ → H_i(-1)", "centre": "neutral", "energy_released_eV": {"HSE06": 0.64, "DD-r²SCAN": 0.68, "HISS": 0.64, "r²SCAN": 0.52}, "barrier_rests_on_an_extended_curve_in": "HSE06 and DD-r²SCAN", "Marcus's_barrier_eV": {"HSE06": 0.13, "DD-r²SCAN": 0.18, "HISS": 0.11, "r²SCAN": 0.09}, "emitted_light_eV": {"HSE06": 0.37, "DD-r²SCAN": 0.43, "HISS": 0.36, "r²SCAN": 0.29}, "its_width_at_0_K_eV": {"HSE06": 0.17, "DD-r²SCAN": 0.17, "HISS": 0.18, "r²SCAN": 0.16}, "absorbed_light_that_frees_the_carrier_eV": {"HSE06": 0.91, "DD-r²SCAN": 0.95, "HISS": 0.93, "r²SCAN": 0.76}, "direct_multiphonon_cross_section_at_300_K_cm²": {"HSE06": 1.1e-16, "DD-r²SCAN": 1.6e-17, "HISS": 2.3e-16, "r²SCAN": 4.9e-16}, "its_range_among_the_hybrids_in_decades": 1.2, "in_HSE06": {"coupling_eV_per_u½Å": 0.013, "coupling_taken_at": "H_i(-1)", "Sommerfeld_factor_at_300_K": 1.0, "coefficient_at_300_K_cm³_per_s": 2.1e-09, "cross_section_cm²": {"150 K": 1.4e-17, "450 K": 3.5e-16}, "its_activation_energy_near_300_K_eV": 0.08}}, "hole_capture": {"reaction": "H_i(-1) + h⁺ → H_i(0)", "centre": "attractive", "energy_released_eV": {"HSE06": 1.62, "DD-r²SCAN": 1.67, "HISS": 1.9, "r²SCAN": 1.33}, "barrier_rests_on_an_extended_curve_in": "HSE06, DD-r²SCAN, HISS and r²SCAN", "barrier_on_the_curves_eV": {"HSE06": "over 2.5", "DD-r²SCAN": "over 2.5", "HISS": "over 2.5"}, "Marcus's_barrier_eV": {"HSE06": 1.73, "DD-r²SCAN": 1.94, "HISS": 2.28, "r²SCAN": 1.27}, "emitted_light_eV": {"HSE06": 1.35, "DD-r²SCAN": 1.41, "HISS": 1.61, "r²SCAN": 1.09}, "its_width_at_0_K_eV": {"HSE06": 0.18, "DD-r²SCAN": 0.18, "HISS": 0.19, "r²SCAN": 0.17}, "absorbed_light_that_frees_the_carrier_eV": {"HSE06": 1.88, "DD-r²SCAN": 1.92, "HISS": 2.19, "r²SCAN": 1.56}, "doubts_on_the_cross_section": "In HSE06 the capture releases over three times its relaxation energy, where one vibration gives far too little, and other routes usually take over. An attractive centre often captures much faster through its hydrogen-like states.", "direct_multiphonon_cross_section_at_300_K_cm²": {"HSE06": "under 1e-24", "DD-r²SCAN": "under 1e-24", "HISS": "under 1e-24", "r²SCAN": "under 1e-24"}, "in_HSE06": {"coupling_eV_per_u½Å": 0.011, "coupling_taken_at": "H_i(0)", "Sommerfeld_factor_at_300_K": 6.8}}, "agreement_between_methods": {"the_level_lies": {"in the gap's upper half": "HSE06, DD-r²SCAN, HISS and r²SCAN"}, "the_lower_barrier_on_the_curves_is": {"the electron's": "HSE06, DD-r²SCAN, HISS and r²SCAN"}, "the_electron's_capture_is": {"inverted": "HSE06, DD-r²SCAN, HISS and r²SCAN"}, "the_hole's_capture_is": {"inverted": "HSE06, DD-r²SCAN, HISS and r²SCAN"}, "range_of_λ_among_the_hybrids_as_percent_of_its_mean": 11}, "atoms_in_HSE06": {"orbital_that_takes_the_carrier": "By Löwdin's projections at x = 0.5 and one k-point, which can make like atoms differ, it has 30% on Ga5 (mostly p) and 19% on H1 (mostly s), and 8% on the half of the atoms that is furthest from the defect.", "bonds_and_near_distances_that_change_most_Å_from_0_to_-1": ["P5–Ga5 2.368 → 2.433", "P1–Ga5 2.635 → 2.572", "P6–Ga5 2.367 → 2.427", "Ga5–P7 2.367 → 2.427", "P1–H1 1.502 → 1.557", "Ga1–P1 2.377 → 2.332"], "columns": "atom | place at x = 0, in Å from the defect's middle | move to x = 1, in Å | moments at x = 0 and 1, in μB | Bader charges likewise", "nearest_atoms": ["H1 | 0.00 0.00 0.00 | -0.15 -0.13 0.13 | 0.13 0.00 | -0.35 -0.40", "P1 | 0.88 0.86 -0.86 | -0.11 -0.10 0.10 | 0.13 0.00 | -0.50 -0.49", "Ga1 | -0.35 2.48 0.37 | 0.00 -0.02 0.00 | 0.04 0.00 | 0.97 0.95", "Ga2 | -0.35 -0.37 -2.48 | 0.00 0.00 0.02 | 0.04 0.00 | 0.97 0.95", "Ga3 | 2.49 -0.37 0.37 | -0.03 0.00 0.00 | 0.04 0.00 | 0.97 0.95", "P2 | -1.69 1.05 1.71 | -0.01 -0.01 0.01 | 0.01 0.00 | -0.96 -0.95", "P3 | -1.69 -1.71 -1.05 | -0.01 -0.01 0.01 | 0.01 0.00 | -0.96 -0.95", "P4 | 1.07 -1.71 1.71 | -0.01 -0.01 0.01 | 0.01 0.00 | -0.96 -0.95", "Ga4 | -3.03 -0.33 0.32 | 0.00 -0.01 0.01 | 0.01 0.00 | 0.97 0.98", "Ga5 | 2.40 2.38 -2.38 | -0.13 -0.14 0.14 | 0.23 0.00 | 0.83 0.66", "P5 | 1.04 3.75 -3.75 | 0.04 -0.01 0.01 | 0.04 0.00 | -0.97 -0.97", "P6 | 3.77 3.75 -1.03 | -0.01 -0.01 -0.04 | 0.04 0.00 | -0.97 -0.97", "P7 | 3.77 1.02 -3.75 | -0.01 0.04 0.01 | 0.04 0.00 | -0.97 -0.97"]}, "curves_in_HSE06": {"columns": "x | Q in u½Å | the cell's energy in eV above its own minimum, of H_i(0) | of H_i(-1). Brackets mark a point that the curve leaves out, as one charge's electrons are changing their state there or before it, and a dash one that wasn't obtained.", "points": ["-3.73 | -9.46 | 2.384 | –", "-2.50 | -6.35 | 1.333 | (2.153)", "-1.59 | -4.02 | 0.584 | (1.365)", "-0.75 | -1.90 | 0.136 | 0.689", "0.00 | 0.00 | 0.000 | 0.238", "0.25 | 0.63 | 0.015 | 0.136", "0.50 | 1.27 | 0.061 | 0.061", "0.75 | 1.90 | 0.138 | 0.015", "1.00 | 2.54 | 0.246 | 0.000", "1.75 | 4.45 | 0.754 | 0.144", "2.54 | 6.43 | 1.546 | 0.598", "3.36 | 8.52 | 2.609 | 1.385", "4.27 | 10.83 | (3.978) | 2.568"]}, "host_crystal": {"primitive_cell_Å": ["2.7260 -2.7260 0.0000", "-2.7260 0.0000 -2.7260", "2.7260 2.7260 0.0000"], "supercell_matrix": [[-3, -6, -3], [-3, 0, 3], [-3, 0, -3]], "nearest_image_Å": 16.4, "means_over_directions_in_r²SCAN": {"optical_permittivity": 9.38, "static_permittivity": 11.4, "mean_longitudinal_optical_phonon_meV": 49}, "masses_of_one_band_and_valley_in_HSE06": {"electron": {"density_of_states": 0.38, "harmonic_mean": 0.3}, "hole": {"density_of_states": 0.66, "harmonic_mean": 0.23}}}, "notes_on_the_results": {"notes_with_values_in_HSE06_unless_they_name_another_method": ["H_i(0) is never the lowest charge (a negative U), by at least 0.34 eV: +1 and -1 are equal at 1.29 eV from the valence band's edge.", "This H_i(-1) lies 0.67 eV above the lowest that was found at that charge, and so is metastable. The level between the two charges' lowest states is at 0.95 eV from the valence band's edge.", "In this host bonds that should be equal can come out slightly unequal. "]}, "run_times": ["HSE06 relaxation and search for lower electronic states in our DFT code, 4 runs (217 atoms): 38 to 50 s each on one H100.", "HSE06 in our DFT code: both charges' relaxations, the points of both curves, and the searches for lower electronic states (217 atoms): 389 s on one H100.", "HSE06 relaxation of the perfect supercell, and band edges in the primitive cell, in our DFT code (216 atoms): 14 s on one H100.", "HSE06 electron–phonon couplings with the band edges in our DFT code (217 atoms): 615 s on one H100.", "DD-r²SCAN in our DFT code: both charges' relaxations, the points of both curves, and the searches for lower electronic states (217 atoms): 446 s on one H100.", "DD-r²SCAN relaxation of the perfect supercell, and band edges in the primitive cell, in our DFT code (216 atoms): 16 s on one H100.", "HISS in our DFT code: both charges' relaxations, the points of both curves, and the searches for lower electronic states (217 atoms): 486 s on one H100.", "HISS relaxation of the perfect supercell, and band edges in the primitive cell, in our DFT code (216 atoms): 29 s on one H100.", "r²SCAN in our DFT code: both charges' relaxations, the points of both curves, and the searches for lower electronic states (217 atoms): 2,916 s on 32 vCPUs (AMD EPYC 9755).", "r²SCAN relaxation of the perfect supercell, and band edges in the primitive cell, in our DFT code (216 atoms): 79 s on 32 vCPUs (AMD EPYC 9755)."]}